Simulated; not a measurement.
{"step": "AlBrI3* → AlBrI2* + I*", "face": "Al₃Sc(111)", "about": "Part of a network of reactions for the thermal atomic layer deposition of Al3Sc on itself. The slab was cut from the crystal at rev-vdW-DF2's lattice (a = 4.094 Å), and is 7.3 Å thick, with its lowest 50% of atoms held and Al and Sc outermost. In rev-vdW-DF2 it had the lowest surface energy of 9 endings of 5 low-index faces that aren't polar, each in its smallest cell, at chemical potentials midway between those of the film's equilibria with its two neighbouring solids. In rev-vdW-DF2's tests of this slab with Cl, CO and an adatom, a finer k-mesh than the energies' moved an energy of adsorption by up to 0.03 eV (2.3%), a wider cell (where the site was the same) by 0.04 eV (2.8%), and more held layers by 0.11 eV (7.6%), where the percentages are of those energies' mean size.", "method": "Plane-wave PAW DFT in our DFT code. rev-vdW-DF2 made the structures and vibrations, from starts that learned potentials proposed, and r²SCAN+rVV10, optB88-vdW and RPBE are single points on those structures. optB88-vdW is close kin to rev-vdW-DF2, so their agreement shows little, and RPBE has no dispersion, so it binds large fragments too weakly. A star marks what is adsorbed. Each fragment is alone in its cell on a clean face, where a film that grows is crowded and rough. Energies are electronic, with no zero-point energy unless they say so. The slab is Al48Sc16, with its lowest 32 atoms held, in a cell of 1.16 nm² by 27.5 Å, with a dipole correction. Its k-mesh is 2×2 shifted for structures and 3×3 shifted for energies, which are extrapolated from a Gaussian smearing of 0.2 eV. Each energy had a search for lower electronic states. rev-vdW-DF2's also tested for a magnet, and the other methods have spin only where it found one. Wavenumbers are with the slab held still, so by the reduced mass the stretch of a bond to one of its atoms is too low, by up to about half where that atom is much the lighter. Reactants and products are each at their lowest found, and apart, from runs that aren't among those timed here. Atoms count as bonded within 1.22 times the sum of their covalent radii plus 0.1 Å, and hollows of different stacking aren't told apart.", "search": "The learned potential PET-MAD began 18 scans and 40 guesses with the bonds half made, and refined the lowest, which it also tried at 24 other places. Another learned potential climbed from 32 copies of the lowest tops. DFT tried 4 of the lowest paths, and a lower one may exist. Moves between sites and conformers are taken to be faster than the step. One calculator jumped between all these structures, which is the likely cause of any warning on its trajectory's energy.", "known_errors": ["Against 15 barriers of small molecules on Ru, Rh, Ir and NiAl, derived from measurements (three are those of functionals that match molecular beams, one of them RPBE), the mean absolute error was 0.41 eV (46% of the mean size) in rev-vdW-DF2, 0.50 (55%) in r²SCAN+rVV10, 0.35 (39%) in optB88-vdW and 0.16 (18%) in RPBE. On average rev-vdW-DF2 put the 7 from the gas 0.56 eV (77%) too low, the 5 splittings on the surface 0.29 eV (31%) too low and the 3 recombinations 0.28 eV (22%) too high. In rev-vdW-DF2, 29 differences between them of over 0.2 eV (0.87 on average) were 58% off, and 86% had the right sign. So rev-vdW-DF2 missed our pass mark (0.2 eV and 25%, with differences under 50% off and 85% right in sign). RPBE met it. Trends between faces are barely tested. No measured case had a halogen, a precursor or a large ligand, or was on Mo or a silicide.", "In all 26 whole reactions that were checked against tabulated enthalpies (of metal halides, carbonyls and RuO₄), all four methods put the way from the gaseous precursor to the film too far uphill, by a mean 1.6 to 1.9 eV a molecule (47% to 57% of the mean size). Their spread doesn't show this error, and how it's shared among the steps is unknown.", "A random 162 steps were searched again on PET-MAD alone, about three times as hard and from another seed. In rev-vdW-DF2 its top was over 0.1 eV lower (about 14% of a typical barrier) in 24, and that much higher in 11. Only 10 of the lower ones were converged saddles that lead to the products, and those were at most 0.5 eV lower.", "As a test of the program alone, VASP made r²SCAN+rVV10 single points on the same structures for 1099 steps of smaller fragments without spin. Its barriers differed from our DFT code's by a mean 0.004 eV (0.6% of their mean size), and by at most 0.03."], "outcome": "The top is a saddle that was converged on DFT's forces, with a negative curvature along its mode. DFT relaxations from its two sides gave the structures before and after it. Those could stop at 0.05 eV/Å, so either may be a shelf and no true minimum.", "top_above_the_reactants_eV": {"rev-vdW-DF2": 0.19, "r²SCAN+rVV10": 0.25, "optB88-vdW": 0.24, "RPBE": 0.28, "range": "0.09 eV, 38% of their mean size (0.06 eV without RPBE)"}, "reaction_energy_eV": {"rev-vdW-DF2": -0.9, "r²SCAN+rVV10": -0.91, "optB88-vdW": -0.82, "RPBE": -0.71, "range": "0.20 eV, 24% of their mean size (0.09 eV without RPBE)", "signs": "agree"}, "rates": {"about": "By transition-state theory, at kT/h over the highest in free energy of the top and the two sides, with no tunnelling, diffusion or count of equivalent paths. Where two fragments meet, a constant is per site, and is to be multiplied by both coverages. The adsorbate's atoms vibrate harmonically on a rigid slab, with imaginary modes and those under 50 cm⁻¹ raised to that, which understates the entropy of what is loosely bound.", "°C": [200, 300, 400], "forward": {"rev-vdW-DF2_zero_point_change_to_the_top_eV": -0.01, "rev-vdW-DF2_prefactor_over_the_top_at_300_°C_per_s": "2.0e+12", "log10_rate_constant_per_s": {"rev-vdW-DF2": [10.4, 10.8, 11.0], "r²SCAN+rVV10": [9.8, 10.2, 10.6], "optB88-vdW": [9.8, 10.3, 10.6], "RPBE": [9.4, 9.9, 10.3], "range": [1.0, 0.9, 0.7], "range_without_RPBE": [0.6, 0.6, 0.4]}}, "backward": {"rev-vdW-DF2_zero_point_change_to_the_top_eV": 0.0, "rev-vdW-DF2_prefactor_over_the_top_at_300_°C_per_s": "8.9e+11", "log10_rate_constant_per_s": {"rev-vdW-DF2": [0.3, 2.4, 3.8], "r²SCAN+rVV10": [-0.3, 1.8, 3.3], "optB88-vdW": [0.6, 2.6, 4.0], "RPBE": [1.3, 3.2, 4.5], "range": [1.6, 1.4, 1.2], "range_without_RPBE": [0.9, 0.8, 0.7]}}}, "in_rev-vdW-DF2": {"apart": {"AlBrI3*": "I to 1 Sc (×3)", "AlBrI2*": "Al to 2 Al and 1 Sc; Br to 1 Sc; I to 1 Sc (×2)", "I*": "I to 2 Al and 1 Sc"}, "along_the_path": {"before": {"eV_against_the_top_on_the_structures_mesh": -0.2, "parting_Al1–I5_Å": 2.62, "bonded": "I to 1 Sc (×3)"}, "top": {"eV_against_the_top_on_the_structures_mesh": 0.0, "parting_Al1–I5_Å": 2.75, "bonded": "I to 1 Sc (×3)"}, "after": {"eV_against_the_top_on_the_structures_mesh": -0.53, "parting_Al1–I5_Å": 3.65, "bonded": "Al to 1 Al; I to 1 Al and 1 Sc (×2); I to 2 Al and 1 Sc"}}, "at_the_top": {"bonds_to_the_slab_Å": {"I3–Sc(s)": [3.0], "I4–Sc(s)": [3.0], "I5–Sc(s)": [3.05]}, "own_bonds_Å": {"Al1–Br2": 2.31, "Al1–I3": 2.67, "Al1–I4": 2.67, "Al1–I5": 2.75}, "bader_charge_e": -0.84, "bader_charges_e": {"Al1": 1.89, "Br2": -0.75, "I3": -0.66, "I4": -0.66, "I5": -0.66}, "work_function_eV": {"clean": 4.43, "with_it": 5.04}, "d_band_centre_of_the_bonded_atoms_when_clean_eV": 1.95, "largest_move_of_a_slab_atom_Å": 0.18, "wavenumbers_cm-1": "58i 9 15 21 25 33 55 57 83 93 95 108 231 266 347", "structure_Å": "Al1 0.00 0.00 3.09; Br2 0.25 -0.15 5.38; I3 -2.23 -1.46 2.85; I4 0.15 2.65 2.86; I5 2.33 -1.35 2.54; Sc(s) -2.13 -2.13 -0.08; Sc(s) 0.76 2.88 -0.08; Sc(s) 3.62 -2.11 -0.12"}}, "run_times": ["a search for a fragment's poses with the learned potential PET-MAD (69 atoms): 701 s on 16 vCPUs (AMD EPYC).", "a search for a step's saddles with the learned potential PET-MAD (69 atoms): 766 s on 16 vCPUs (AMD EPYC).", "rev-vdW-DF2 search for a saddle and its ends in our DFT code, with the learned potential PET-MAD choosing the steps, 2 runs (69 atoms): 307 to 642 s each on 16 vCPUs (AMD EPYC).", "rev-vdW-DF2 relaxation of a slab in our DFT code (64 atoms): 17 s on 16 vCPUs (AMD EPYC).", "rev-vdW-DF2 single point on a slab in our DFT code, with a search for lower electronic states, 3 runs (64 to 69 atoms): 16 to 152 s each on 16 vCPUs (AMD EPYC).", "r²SCAN+rVV10 single point on a slab in our DFT code, with a search for lower electronic states, 2 runs (64 to 69 atoms): 87 to 119 s each on 16 vCPUs (AMD EPYC).", "optB88-vdW single point on a slab in our DFT code, with a search for lower electronic states, 2 runs (64 to 69 atoms): 23 to 24 s each on 16 vCPUs (AMD EPYC).", "RPBE single point on a slab in our DFT code, with a search for lower electronic states, 2 runs (64 to 69 atoms): 19 to 33 s each on 16 vCPUs (AMD EPYC).", "searches for saddles and their ends with a learned potential, and not DFT (69 atoms): 16 s on one shared H100.", "rev-vdW-DF2 force constants of an adsorbate by finite differences in our DFT code (69 atoms): 450 s on 16 vCPUs (AMD EPYC)."]}